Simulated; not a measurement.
{"formula": "CaIn2Sb2", "space_group": "R-3m", "property": "electric field gradients and quadrupole couplings", "method": {"name": "r²SCAN+rVV10", "program": "dft", "known_error": "In our tests on 74 crystals, 83 quadrupole couplings of various elements lay typically 10% from the measured ones, and within 25% four times in five, though small ones can be far off."}, "notes": ["The gradients are for atoms at rest. Vzz is the tensor's principal value of largest size. A coupling is the size of eQVzz/h, for the isotope's tabulated quadrupole moment Q (Stone, IAEA, INDC(NDS)-0833, 2021).", "Spin–orbit coupling is left out, which can move the gradients at and beside In and Sb. In our tests it moved some heavy elements' by next to nothing, and Bi's in Bi₂Se₃ by over half."], "caution": "Some of these results are doubtful; see the notes after them.", "values": {"sites": {"Ca": {"Vzz_1e21_V_per_m2": 0.61, "asymmetry": 0.0, "isotope": "43Ca", "quadrupole_coupling_size_MHz": 0.603, "highest_NQR_line_MHz": 0.129}, "In": {"Vzz_1e21_V_per_m2": -8.97, "asymmetry": 0.0, "isotope": "115In", "quadrupole_coupling_size_MHz": 167, "highest_NQR_line_MHz": 27.9}, "Sb": {"Vzz_1e21_V_per_m2": -8.78, "asymmetry": 0.0, "Vzz_axis": "along c", "isotope": "121Sb", "quadrupole_coupling_size_MHz": 115, "highest_NQR_line_MHz": 34.6}}}, "structure": {"cell": {"a": 4.471, "c": 27.507}, "sites": [["Ca", "3a", 0, 0, 0], ["In", "6c", 0, 0, 0.4495], ["Sb", "6c", 0, 0, 0.263]], "relaxed_in": "r²SCAN+rVV10", "starting_structure": "a calculated one from the Alexandria database"}, "ground_state": {"method": "r²SCAN+rVV10", "program": "dft", "energy_above_hull_meV_per_atom": 0, "magnetic_order": "none"}, "notes_on_the_results": {"notes": ["By Löwdin's projections, Sb's p orbital along the axis of Vzz holds 1.37 electrons, and the two across it 1.23 each on average. These counts move charge from anions to cations, so they compare only between sites with like neighbours, and to about 0.03 electron. In our tests an imbalance of under 0.2 electron followed the gradient poorly.", "At Ca and In, a coarser mesh of k-points may change the gradient by up to a quarter, or by 0.04 × 10²¹ V/m² where it is small."]}, "run_times": {"this_property": ["r²SCAN+rVV10 single point with electric field gradients, 2 runs (5 atoms): 7 s (1,372 k-points) and 10 s (2,700 k-points) on 16 vCPUs (AMD EPYC).", "r²SCAN+rVV10 single point (5 atoms, 722 k-points): 21 s on 4 vCPUs (AMD EPYC).", "Together these used 5.9 vCPU-minutes."]}}